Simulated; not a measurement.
{"material": "amorphous Zr₀.₆Ti₀.₄O₂ on monolayer MoS₂", "family": "amorphous insulators on monolayer channels", "design": {"channel": "MoS2", "host": "Zr", "guest": "Ti", "share": 0.4, "nitrogen": 0}, "what": "one cell of amorphous Zr₀.₆Ti₀.₄O₂", "formula": "Ti14Zr21O70", "method": "Quenched from the melt with the learned potential PET-MAD, which also gave the vibrations, and relaxed with its cell in r²SCAN (our DFT code). The gap with vibrations is from one snapshot, so its difference from the gap at rest is noisy. A gap is at Γ. It passes over one filled level for every 20 anions, and up to as many empty ones that are spread over fewer than ten atoms. The optical permittivity is from r²SCAN in VASP.", "check_against_measurements": {"summary": "This method failed its check, against 20 barriers for holes by photoemission on MoS₂ and WS₂ of one or more layers. A change of insulator was 1.31 eV off (root mean square), where 0.5 was allowed and predicting no change gives 1.28. The values were 1.0 eV off, and the worst, one each of TiO₂ and ZnO, 2.5 eV. Three changes of channel on silica were 0.95 eV off, against 0.57. Six conduction edges by internal photoemission were from 0.4 eV too low to 1.4 eV too high. These figures are from before hydrogen was tethered to the anions in the melt. The channel's gap, which the barrier for electrons subtracts, is unchecked, as are the density, the permittivity and the bonds.", "properties": {}}, "caveats": ["By our own rule, a cell is partly crystallised if its cations' strongest Bragg peak is over half a perfect crystal's. Glassy ones have 0.15 to 0.4 of it, and some lie between.", "The hybrid's gaps of these glasses can miss those of real films by about 2 eV either way. Silica's is 9.9 eV against a measured 8.9 (Afanas'ev and Stesmans, 2000)."], "quench_ps": 13.8, "partly_crystallised": false, "density_g_cm3": 4.767, "optical_permittivity_zz": 4.795, "gap_ev": {"r2scan": 3.416, "hse06": 4.624, "dielectric_dependent_pbe0": 4.989, "dielectric_dependent_pbe0_with_vibrations": 4.787}, "cations": {"Ti": {"anions_around": 5.786, "median_bond_angstrom": 1.944}, "Zr": {"anions_around": 6.714, "median_bond_angstrom": 2.135}}, "largest_force_left_ev_angstrom": 0.032, "structure_from_learned_potential": {"lattice_angstrom": [[10.909, 0.0, 0.0], [0.0, 10.909, 0.0], [0.0, 0.0, 10.909]], "sites_fractional": [["O", 0.6766, 0.139, 0.3595], ["O", 0.8758, 0.6689, 0.455], ["O", 0.82, 0.9618, 0.381], ["O", 0.394, 0.1773, 0.0795], ["O", 0.3522, 0.0457, 0.7477], ["O", 0.2377, 0.3209, 0.363], ["O", 0.4223, 0.6667, 0.6642], ["Zr", 0.3948, 0.2487, 0.4659], ["Zr", 0.1245, 0.9626, 0.2177], ["O", 0.8761, 0.4639, 0.9778], ["Zr", 0.964, 0.872, 0.4656], ["O", 0.4021, 0.6068, 0.2791], ["O", 0.7489, 0.8099, 0.9095], ["Zr", 0.2569, 0.5137, 0.3995], ["Zr", 0.612, 0.0453, 0.5158], ["O", 0.5479, 0.7724, 0.8221], ["Ti", 0.5507, 0.596, 0.7486], ["O", 0.1855, 0.5974, 0.0152], ["O", 0.0624, 0.33, 0.1228], ["O", 0.5387, 0.2024, 0.8272], ["Ti", 0.7081, 0.4896, 0.0244], ["Ti", 0.851, 0.1326, 0.3853], ["Zr", 0.9164, 0.1105, 0.7035], ["O", 0.1114, 0.4705, 0.7885], ["O", 0.9422, 0.686, 0.0904], ["O", 0.6332, 0.6729, 0.3366], ["Zr", 0.9112, 0.8469, 0.9987], ["O", 0.5581, 0.933, 0.6582], ["O", 0.8677, 0.4843, 0.6118], ["O", 0.5949, 0.912, 0.3743], ["Ti", 0.9697, 0.1681, 0.1049], ["O", 0.821, 0.2881, 0.755], ["O", 0.4256, 0.4471, 0.4553], ["O", 0.314, 0.248, 0.8604], ["Zr", 0.2522, 0.5746, 0.725], ["O", 0.8348, 0.1409, 0.2073], ["Ti", 0.901, 0.4809, 0.4324], ["O", 0.3618, 0.4013, 0.1153], ["O", 0.0627, 0.4445, 0.4436], ["Ti", 0.6948, 0.8932, 0.7648], ["O", 0.2317, 0.7461, 0.7892], ["O", 0.0479, 0.2536, 0.6634], ["O", 0.3616, 0.8376, 0.37], ["Zr", 0.6967, 0.1653, 0.9255], ["Zr", 0.0314, 0.5186, 0.11], ["Ti", 0.3213, 0.5602, 0.124], ["Ti", 0.2494, 0.7732, 0.9867], ["O", 0.334, 0.3225, 0.6397], ["O", 0.5898, 0.4227, 0.7059], ["O", 0.6175, 0.4363, 0.1777], ["Zr", 0.5954, 0.7603, 0.0075], ["O", 0.887, 0.2992, 0.45], ["Zr", 0.678, 0.003, 0.2252], ["Zr", 0.2204, 0.1771, 0.7181], ["O", 0.0299, 0.1536, 0.3133], ["O", 0.0878, 0.8214, 0.9356], ["O", 0.1294, 0.9302, 0.4049], ["O", 0.7467, 0.0551, 0.7787], ["O", 0.9737, 0.9843, 0.1033], ["O", 0.407, 0.6787, 0.0325], ["O", 0.7084, 0.4438, 0.4431], ["O", 0.6235, 0.1447, 0.1081], ["Zr", 0.7179, 0.3282, 0.5951], ["Ti", 0.4446, 0.3376, 0.7689], ["O", 0.9262, 0.9248, 0.8162], ["O", 0.638, 0.3379, 0.9837], ["O", 0.9004, 0.524, 0.2604], ["O", 0.2232, 0.8337, 0.1356], ["O", 0.9799, 0.8113, 0.2894], ["O", 0.587, 0.9958, 0.9317], ["Ti", 0.0766, 0.867, 0.7657], ["Zr", 0.9352, 0.4503, 0.789], ["O", 0.4372, 0.0658, 0.4603], ["O", 0.5308, 0.8657, 0.1565], ["O", 0.4801, 0.2785, 0.2934], ["O", 0.7706, 0.862, 0.1456], ["O", 0.7032, 0.6421, 0.1101], ["O", 0.9724, 0.0645, 0.5274], ["Zr", 0.4193, 0.0797, 0.9199], ["O", 0.1437, 0.115, 0.0851], ["O", 0.6209, 0.5758, 0.9125], ["Zr", 0.0794, 0.2495, 0.4637], ["O", 0.2779, 0.8888, 0.5923], ["Zr", 0.8294, 0.7057, 0.2528], ["O", 0.1023, 0.0336, 0.7444], ["O", 0.9013, 0.6329, 0.7841], ["O", 0.8866, 0.1748, 0.9627], ["O", 0.2664, 0.0784, 0.2817], ["O", 0.2136, 0.5923, 0.5514], ["Zr", 0.3941, 0.8534, 0.7306], ["Ti", 0.5013, 0.7885, 0.3028], ["Zr", 0.5658, 0.4992, 0.3423], ["Ti", 0.8386, 0.6747, 0.6364], ["O", 0.3522, 0.8974, 0.9225], ["Ti", 0.2907, 0.9678, 0.4508], ["O", 0.3975, 0.4914, 0.8191], ["O", 0.2316, 0.147, 0.5269], ["O", 0.5574, 0.2326, 0.5623], ["O", 0.6778, 0.6405, 0.6521], ["O", 0.1751, 0.5448, 0.2341], ["Ti", 0.5269, 0.2861, 0.1358], ["O", 0.7705, 0.1419, 0.5692], ["Zr", 0.2448, 0.234, 0.179], ["O", 0.0193, 0.7894, 0.6275], ["O", 0.7891, 0.8494, 0.6301]]}, "structure_after_r2scan": {"lattice_angstrom": [[11.004, -0.183, 0.289], [-0.183, 10.257, 0.069], [0.289, 0.069, 11.449]], "sites_fractional": [["O", 0.6821, 0.1528, 0.3593], ["O", 0.8831, 0.6717, 0.4772], ["O", 0.8061, 0.9556, 0.3838], ["O", 0.4083, 0.157, 0.0871], ["O", 0.3446, 0.0563, 0.7452], ["O", 0.2434, 0.3308, 0.3674], ["O", 0.4337, 0.6626, 0.663], ["Zr", 0.385, 0.261, 0.481], ["Zr", 0.1139, 0.9617, 0.2242], ["O", 0.8419, 0.4537, 0.9375], ["Zr", 0.9516, 0.8681, 0.4634], ["O", 0.4262, 0.5941, 0.2585], ["O", 0.7453, 0.8174, 0.904], ["Zr", 0.2711, 0.546, 0.3971], ["Zr", 0.5986, 0.0504, 0.5057], ["O", 0.5363, 0.7856, 0.8214], ["Ti", 0.5513, 0.603, 0.7584], ["O", 0.1879, 0.59, 0.0194], ["O", 0.01, 0.3521, 0.1029], ["O", 0.5416, 0.1922, 0.8163], ["Ti", 0.6995, 0.4954, 0.0106], ["Ti", 0.8539, 0.1348, 0.3852], ["Zr", 0.9016, 0.0836, 0.6927], ["O", 0.1339, 0.4127, 0.786], ["O", 0.9355, 0.6878, 0.0803], ["O", 0.6431, 0.6699, 0.3247], ["Zr", 0.9107, 0.8573, 0.9821], ["O", 0.5628, 0.9242, 0.644], ["O", 0.8632, 0.4812, 0.6231], ["O", 0.5747, 0.9159, 0.3708], ["Ti", 0.965, 0.1709, 0.0963], ["O", 0.8042, 0.2704, 0.76], ["O", 0.4283, 0.4642, 0.4525], ["O", 0.3158, 0.2516, 0.8717], ["Zr", 0.265, 0.5525, 0.7215], ["O", 0.8475, 0.1386, 0.2136], ["Ti", 0.8986, 0.4946, 0.4319], ["O", 0.3707, 0.3953, 0.1122], ["O", 0.059, 0.4616, 0.4367], ["Ti", 0.6915, 0.8655, 0.7442], ["O", 0.2326, 0.7327, 0.783], ["O", 0.0194, 0.2579, 0.663], ["O", 0.3509, 0.7752, 0.3877], ["Zr", 0.6948, 0.1607, 0.9178], ["Zr", 0.0393, 0.5345, 0.1313], ["Ti", 0.3286, 0.5605, 0.1212], ["Ti", 0.2364, 0.772, 0.9831], ["O", 0.3482, 0.3428, 0.6584], ["O", 0.5953, 0.4315, 0.7081], ["O", 0.6431, 0.4248, 0.1744], ["Zr", 0.5871, 0.7801, 1.0], ["O", 0.8821, 0.3024, 0.4579], ["Zr", 0.6797, 0.0127, 0.2289], ["Zr", 0.2037, 0.2079, 0.7297], ["O", 0.0313, 0.1537, 0.3287], ["O", 0.0889, 0.8224, 0.9233], ["O", 0.1292, 0.9043, 0.4061], ["O", 0.7399, 0.0335, 0.7854], ["O", 0.9948, 0.9842, 0.0883], ["O", 0.4024, 0.6911, 0.0307], ["O", 0.7097, 0.4509, 0.4484], ["O", 0.6453, 0.152, 0.1103], ["Zr", 0.7182, 0.3279, 0.6002], ["Ti", 0.4504, 0.3379, 0.7842], ["O", 0.9351, 0.9113, 0.806], ["O", 0.6045, 0.3373, 0.9762], ["O", 0.8987, 0.5406, 0.2715], ["O", 0.2084, 0.8382, 0.1262], ["O", 0.9688, 0.8207, 0.2833], ["O", 0.5729, 0.9981, 0.9538], ["Ti", 0.0893, 0.8591, 0.7528], ["Zr", 0.944, 0.4205, 0.7802], ["O", 0.4156, 0.0635, 0.4723], ["O", 0.5352, 0.8614, 0.1661], ["O", 0.4744, 0.2826, 0.2926], ["O", 0.7775, 0.8843, 0.1342], ["O", 0.6968, 0.6536, 0.0974], ["O", 0.9673, 0.0654, 0.5206], ["Zr", 0.4098, 0.0827, 0.919], ["O", 0.1461, 0.1479, 0.1201], ["O", 0.6061, 0.5877, 0.9166], ["Zr", 0.0738, 0.2583, 0.4702], ["O", 0.2669, 0.8825, 0.5952], ["Zr", 0.8165, 0.7175, 0.2292], ["O", 0.1007, 0.0405, 0.7354], ["O", 0.9575, 0.6199, 0.7745], ["O", 0.8759, 0.1536, 0.9663], ["O", 0.2738, 0.0536, 0.2935], ["O", 0.2208, 0.5722, 0.5595], ["Zr", 0.389, 0.8632, 0.7236], ["Ti", 0.5043, 0.7718, 0.3005], ["Zr", 0.5775, 0.474, 0.3377], ["Ti", 0.8731, 0.6736, 0.6522], ["O", 0.3425, 0.8974, 0.9106], ["Ti", 0.2893, 0.9307, 0.4455], ["O", 0.406, 0.5013, 0.8321], ["O", 0.2197, 0.1827, 0.5499], ["O", 0.5542, 0.2439, 0.5482], ["O", 0.7082, 0.6745, 0.7024], ["O", 0.1875, 0.5554, 0.2365], ["Ti", 0.5378, 0.2838, 0.1299], ["O", 0.7563, 0.1324, 0.5733], ["Zr", 0.2793, 0.2235, 0.2063], ["O", 0.0258, 0.7911, 0.6193], ["O", 0.8157, 0.8723, 0.6224]]}, "run_times": ["r²SCAN and HSE06 on the channel in our DFT code, 2 runs (3 to 12 atoms): 8 to 30 s each on 16 vCPUs (AMD EPYC, Intel Xeon).", "melt, quench and vibrations of the glass with PET-MAD, 6 runs (105 atoms): 2,204 to 2,506 s each on 4 vCPUs (AMD EPYC).", "r²SCAN relaxation of the glass in our DFT code, 6 runs (105 atoms): 229 to 558 s each on 16 vCPUs (AMD EPYC).", "levels of the glass in our DFT code, once with HSE06 and twice with dielectric-dependent PBE0, 6 runs (105 atoms): 241 to 384 s each on 16 vCPUs (AMD EPYC).", "melt and quench of the film with PET-MAD, 16 runs (123 atoms): 2,010 to 2,421 s each on 4 vCPUs (AMD EPYC).", "relaxation of the sheet on the film with PET-MAD and D3, 16 runs (159 atoms): 351 to 677 s each on 4 vCPUs (AMD EPYC, Intel Xeon).", "r²SCAN+rVV10 relaxation of the stack in our DFT code, 16 runs (159 atoms): 66 to 162 s each on 16 vCPUs (AMD EPYC, Intel Xeon)."]}